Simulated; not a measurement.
{"material": "A free film of antipolar orthorhombic (Pbca) Hf0.5Zr0.5O2 with (100) faces, 7 layers of cations thick, at its crystal's own lattice, bare", "series": ["A free film of Hf0.5Zr0.5O2 with faces that come from the fluorite cube's {100}, 7 layers of cations thick, at its crystal's own lattice, bare. What changes is the phase and its face.", "A free film of antipolar orthorhombic (Pbca) Hf0.5Zr0.5O2 with (100) faces, at its crystal's own lattice, bare. What changes is the thickness.", "A free film of a compound in the phase antipolar orthorhombic (Pbca) with (100) faces, 7 layers of cations thick, at its crystal's own lattice, bare. What changes is the compound."], "method": "Plane-wave PAW DFT in VASP 6.6.1, with static nuclei and a 600 eV cutoff, on a neutral periodic film of Hf7Zr7O28 with 14 Å of vacuum and a dipole correction. It was cut from the crystal's r²SCAN+rVV10 structure (indexed on a cell of 10.023, 5.238 and 5.063 Å at 90.0°, 90.0° and 90.0°), with a face of 5.063 × 5.238 Å at 90.0°. Hf and Zr fill alternate planes, which cross the film. Energies are on a 2×2 k-mesh that is shifted off Γ. Levels are on a 2×2 one with Γ, which can miss a band's edge, and so are HSE06's energies, as differences from r²SCAN+rVV10's. One-shot HSE06 is HSE06's energy and levels on r²SCAN+rVV10's orbitals, without self-consistency. There is no vibrational energy, substrate or electrode. The learned potential PET-MAD, with an electrostatic term of ours, relaxed 327 arrangements of a face on 1 cut between the layers of cations, with the inside held, and then 24 whole films. It also relaxed 16 starts made from the forms that like films take at another thickness or strain, in a smaller cell or in a like compound, or from its own with Hf and Zr exchanged. This film comes from such a start. With steps from PET-MAD, r²SCAN+rVV10 relaxed 5 structures, and this is the lowest that keeps the phase. The others ended +0.08, +0.08, +0.09 and +0.11 eV from it. No larger cell was searched, and no other phase unless this film or a like one fell into it. Every atom was free, with no symmetry. The other functionals' values are single points on that structure and on its crystal's. By our own marks, a film keeps its phase if at most a twentieth of its middle layers' bonds break, as few are new, and as vectors they lie within 0.35 Å of the crystal's on average. A bond that moves by over 1.2 Å counts as broken.", "known_errors": ["r²SCAN+rVV10's bare surface energies, as means over Wulff shapes, against 17 measured on oxides, nearly all by calorimetry on powders: 28% off on average (our mark is 25%), and 7 are too large in size; the changes between them are 79% off (mark 50%), and 37 of 49 go the right way. This missed our marks. The measurements disagree too: monoclinic ZrO2 has 3.45 J/m² by its heat of solution (Radha et al., 2009), and 1.93 by that of adsorbing water (Drazin and Castro, 2015).", "r²SCAN+rVV10's shifts of the outer atoms, against 18 from diffraction on TiO2, Al2O3, MgO and ZnO: 64% off on average (our mark is 40%), and 12 are too large in size; 16 of 18 have the right sign. This missed our marks.", "The crystals' ionisation energies in HSE06, one-shot or self-consistent, against 9 from photoemission on oxides and GaN: 7% off on average (our mark is 10%), and 3 are too large in size; the changes between them are 71% off (mark 50%), and 24 of 27 go the right way. This missed our marks.", "A search with twice the effort, from another seed, found a lower form, by over 0.02 J/m², in 0 of 40 bare films that keep their phase. The largest gain was 0.00 J/m², or 0% of their mean surface energy.", "The records give the forms so found, but a film with no such start may have missed as much.", "In PBEsol, Quantum ESPRESSO's energies for each area differ from VASP's by 1.1% on average, in 82 of our bare films.", "On average over the 306 of our bare Hf0.5Zr0.5O2 films that had both, one-shot HSE06 differs from self-consistent HSE06 by 0.2% in the energy for each area, +0.05 eV (+0.6%) in the ionisation energy and +0.13 eV (+2.4%) in the gap."], "thickness_at_the_crystal's_density_nm": 1.75, "r²SCAN+rVV10_phase": "Of the 56 bonds that its middle has as cut, it has broken 2, and it has made 0 new. As vectors they lie 0.21 Å from the crystal's. The coordination there is 6.7. So it keeps its phase.", "energies": {"about": "The film's energy over that of its crystal, for the area of its two faces, so it's their mean.", "surface_energy_J_per_m2": {"r²SCAN+rVV10": 2.288, "r²SCAN": 2.004, "PBEsol": 1.901, "LDA": 2.19, "one-shot HSE06": 1.854, "HSE06": 1.849, "spread_as_percent_of_the_main_value": 19}, "the_compound's_usual_phase": "monoclinic (P2₁/c)", "the_film's_energy_over_that_phase's_crystal_meV_per_cation": {"r²SCAN+rVV10": 562.8, "r²SCAN": 515.0, "PBEsol": 490.4, "LDA": 544.7, "one-shot HSE06": 493.3, "HSE06": 492.7}, "its_own_crystal's_part_of_that_meV_per_cation": {"r²SCAN+rVV10": 21.6, "r²SCAN": 40.9, "PBEsol": 40.9, "LDA": 26.8, "one-shot HSE06": 54.8, "HSE06": 55.4}}, "r²SCAN+rVV10_stress": {"about": "The film's stress beyond its crystal's, as the mean of its two faces. It's positive where a face would shrink, and x is along the cell's first axis.", "surface_stress_N_per_m": {"xx": 0.37, "yy": 2.79, "xy": 3.98}}, "levels_eV": {"the_top's_vacuum_over_the_bottom's": {"r²SCAN+rVV10": -0.17, "r²SCAN": -0.17, "PBEsol": -0.18, "LDA": -0.16, "HSE06": -0.15}, "about_the_edges": "Against the vacuum beside each face. The film's own edges are its last filled and first empty levels, wherever in the film they lie. The crystal's edges are those of the bulk, placed by the mean potential at the middle layers' cations, so they leave out surface states and confinement.", "the_film's_own_edges": {"r²SCAN+rVV10": {"top": {"ionisation_energy": 7.18, "electron_affinity": 3.25}, "bottom": {"ionisation_energy": 7.34, "electron_affinity": 3.41}, "gap": 3.93}, "one-shot HSE06": {"top": {"ionisation_energy": 7.95, "electron_affinity": 2.79}, "bottom": {"ionisation_energy": 8.11, "electron_affinity": 2.95}, "gap": 5.16}, "HSE06": {"top": {"ionisation_energy": 7.9, "electron_affinity": 2.87}, "bottom": {"ionisation_energy": 8.06, "electron_affinity": 3.02}, "gap": 5.04}}, "the_crystal's_edges": {"r²SCAN+rVV10": {"top": {"ionisation_energy": 7.75, "electron_affinity": 3.27}, "bottom": {"ionisation_energy": 7.9, "electron_affinity": 3.43}, "gap": 4.48}, "one-shot HSE06": {"top": {"ionisation_energy": 8.51, "electron_affinity": 2.8}, "bottom": {"ionisation_energy": 8.66, "electron_affinity": 2.96}, "gap": 5.71}, "HSE06": {"top": {"ionisation_energy": 8.5, "electron_affinity": 2.89}, "bottom": {"ionisation_energy": 8.66, "electron_affinity": 3.04}, "gap": 5.62}}}, "r²SCAN+rVV10_structure": {"about": "Coordinations are Hoppe's effective ones, with their weighted bond lengths. An anion's charge is Bader's, with its hydrogens'. A face's anions are those down to 1.2 Å under its outer layer of cations.", "space_group_within_0.05_A": "P1", "its_cut_leaves_two_like_faces": false, "the_crystal": {"coordination": 6.9, "bond_A": 2.141, "bader_charge_e": 2.67, "anions": ["8 O on 3 cations at 2.11 Å, -1.33 e", "8 O on 4 cations at 2.18 Å, -1.34 e"]}, "layers_of_cations_from_the_top": {"coordination": [5.4, 6.8, 6.9, 6.9, 6.2, 6.3, 4.9], "bond_A": [2.08, 2.137, 2.144, 2.139, 2.117, 2.13, 2.069], "bader_charge_e": [2.58, 2.66, 2.67, 2.67, 2.66, 2.67, 2.6]}, "spacings_between_them_A": [2.263, 2.704, 2.313, 2.688, 2.604, 2.639], "their_changes_from_the_crystal's_percent": [-2.1, 0.2, 0.0, -0.4, 12.6, -2.2], "each_face's_anions_and_any_foreign_ones_inside": {"top": ["2 O on 2 cations at 1.98 Å, -1.23 e", "2 O on 4 cations at 2.22 Å, -1.37 e"], "bottom": ["2 O on 2 cations at 2.04 Å, -1.27 e", "1 O on 3 cations at 2.07 Å, -1.31 e", "1 O on 4 cations at 2.26 Å, -1.36 e"]}, "cell_A": [[5.063, 0.0, 0.0], [0.0, 5.238, 0.0], [0.0, 0.0, 31.2]], "fractional_positions": {"O": "0.0917 0.1166 0.7757; 0.5896 0.3092 0.7755; 0.0060 0.6856 0.7176; 0.5029 0.7258 0.7176; 0.4919 0.2022 0.6982; 0.9940 0.2082 0.6980; 0.8748 0.8328 0.6412; 0.3708 0.5837 0.6410; 0.3675 0.0812 0.6154; 0.8693 0.3360 0.6142; 0.4983 0.6930 0.5554; 0.0053 0.7169 0.5547; 0.4952 0.2162 0.5409; 0.0012 0.1950 0.5398; 0.6270 0.8287 0.4809; 0.1133 0.5906 0.4780; 0.6180 0.3106 0.4568; 0.1311 0.0713 0.4535; 0.5123 0.6980 0.4010; 0.9849 0.3050 0.3865; 0.4909 0.2122 0.3753; 0.9613 0.8189 0.3694; 0.4404 0.7734 0.3174; 0.9783 0.3543 0.3063; 0.4784 0.3082 0.2880; 0.0005 0.8780 0.2816; 0.5089 0.8415 0.2314; 0.0118 0.3737 0.2243", "Zr": "0.7623 0.0245 0.7455; 0.7483 0.5000 0.6712; 0.7462 0.9913 0.5845; 0.7514 0.4939 0.5111; 0.7596 0.9978 0.4221; 0.7019 0.5314 0.3462; 0.7644 0.1285 0.2524", "Hf": "0.2638 0.3945 0.7424; 0.2470 0.9125 0.6716; 0.2443 0.4176 0.5850; 0.2570 0.9228 0.5102; 0.2760 0.4238 0.4269; 0.1921 0.0687 0.3358; 0.2556 0.6047 0.2605"}}, "run_times": ["a crystal's r²SCAN+rVV10 relaxation in VASP, with steps from PET-MAD, 5 runs (12 to 24 atoms): 246 to 776 s each on 16 vCPUs (AMD EPYC, Intel Xeon).", "a search of the faces with the learned potential PET-MAD, 2 runs (42 atoms): 182 to 464 s each on 16 vCPUs (AMD EPYC).", "a film's r²SCAN+rVV10 relaxation in VASP, with steps from PET-MAD, 5 runs (42 atoms): 327 to 2,027 s each on 16 vCPUs (AMD EPYC, Intel Xeon).", "relaxations with the learned potential PET-MAD, 3 runs (42 atoms): 56 to 62 s each on 8 vCPUs (AMD EPYC).", "a film's single points in VASP, in r²SCAN+rVV10, r²SCAN, PBEsol and the LDA, with Bader's charges by critic2 (42 atoms): 587 s on 16 vCPUs (Intel Xeon).", "a film's one-shot HSE06 single point in VASP, after one in r²SCAN+rVV10 (42 atoms): 613 s on 16 vCPUs (AMD EPYC).", "a film's HSE06 single point in VASP, after one in r²SCAN+rVV10 (42 atoms): 3,163 s on 32 vCPUs (Intel Xeon).", "a crystal's single points in VASP, in r²SCAN+rVV10, r²SCAN, PBEsol and the LDA, with Bader's charges by critic2 (24 atoms): 262 s on 8 vCPUs (Intel Xeon).", "a crystal's one-shot HSE06 single point in VASP, after one in r²SCAN+rVV10, 2 runs (24 atoms): 183 to 281 s each on 16 vCPUs (AMD EPYC, Intel Xeon).", "a crystal's HSE06 single point in VASP, after one in r²SCAN+rVV10, 3 runs (12 to 24 atoms): 929 to 4,930 s each on 32 vCPUs (AMD EPYC).", "a crystal's single points in VASP, in r²SCAN+rVV10, r²SCAN, PBEsol and the LDA, with Bader's charges by critic2, 2 runs (12 to 24 atoms): 322 to 505 s each on 16 vCPUs (AMD EPYC).", "a crystal's one-shot HSE06 single point in VASP, after one in r²SCAN+rVV10 (12 atoms): 210 s on 8 vCPUs (AMD EPYC)."]}